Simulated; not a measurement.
{"formula": "Li2OsBr6", "space_group": "P-31m", "property": "relaxed structure and formation energy", "method": {"name": "r²SCAN+rVV10", "program": "dft", "known_error": "On layered crystals in our tests, it missed measured formation enthalpies by 0.08 eV per atom and volumes by 1.9% on average. Its competing phases and elements may have used any of our builds. Put on one zero, their energies agreed within 0.13 meV per atom in nine of ten, but about one magnetic run in fifty ended in another state."}, "notes": ["A learned potential took the relaxation's first steps, and DFT finished it. No distortion of lower symmetry was looked for, except any that an order of spins or orbitals brings, so the crystal may be unstable against one.", "The values with spin–orbit coupling rest on a further run, with no atom moved and the spins started along c. All the others leave it out.", "The hull is built from a list of measured and predicted phases of these elements, in the same method. Most of those were relaxed by a learned potential and then loosely by DFT, which in a few left the potential's cell as it was.", "In our tests the cohesive energies of 22 transition metals missed by 0.4 eV per atom on average, and a compound carries its elements' errors in proportion.", "The formation energy is relative to bcc Li, hcp Os and solid Br₂.", "Its gap is called direct or indirect in the zone of the magnetic cell, which is twice as large as the crystal's primitive cell and folds its bands.", "Without a U, the gap in r²SCAN+rVV10 of a compound with moments on an open d shell can be several times too narrow.", "The magnetic orders were compared without spin–orbit coupling, which is strong on Os, and can change which is lowest.", "r²SCAN+rVV10 can choose the wrong magnetic order, or give one to a crystal that really has none."], "caution": "Some of these results are doubtful; see the notes after them.", "values": {"formation_energy_eV_per_atom": -0.889, "energy_above_hull_meV_per_atom": 3, "cohesive_energy_eV_per_atom": 3.19, "band_gap_eV": 0.36, "gap_is_direct": false, "least_direct_gap_eV": 0.39, "density_g_per_cm3": 5.02, "volume_Å3_per_atom": 25.15, "magnetic_order": "antiferromagnetic", "kind_of_order_is_decided_in_this_method": true, "net_moment_μB_per_formula_unit": 0.0, "formation_energy_with_spin_orbit_eV_per_atom": -0.896, "band_gap_with_spin_orbit_eV": 0.28, "dimensions_of_bonding": 2, "is_polar": false, "nearest_neighbours_Å": {"Os–Br": 2.5, "Li–Br": 2.67}, "neighbours": {"Li": "6 Br at 2.67 Å [LiBr₆ octahedron, angles 83 to 93°]", "Os": "6 Br at 2.50 Å [OsBr₆ octahedron]", "Br": "1 Os at 2.50 Å and 2 Li at 2.67 Å"}, "shortest_distances_of_other_pairs_Å": {"Li–Li": 3.76, "Li–Os": 3.76}, "lowest_mixture_of_other_formulas": [{"formula": "OsBr4", "space_group": "Cmmm", "share_of_atoms": 0.556, "formation_energy_eV_per_atom": -0.218, "structure_is_by_analogy": true}, {"formula": "LiBr", "space_group": "Fm-3m", "share_of_atoms": 0.444, "formation_energy_eV_per_atom": -1.736, "structure_is_from": "the Materials Project"}], "energy_above_that_mixture_meV_per_atom": 3}, "structure": {"cell": {"a": 6.517, "c": 6.153}, "sites": [["Li", "2c", "1/3", "2/3", 0], ["Os", "1a", 0, 0, 0], ["Br", "6k", 0.312, 0, 0.2359]], "relaxed_in": "r²SCAN+rVV10", "before_relaxation": {"source": "a calculated one, made by putting other elements into a structure from the Materials Project or the Crystallography Open Database and relaxing it with the learned potential PET-OMat", "space_group": "P-31m", "cell": {"a": 6.651, "c": 6.607}, "sites": [["Li", "2c", "1/3", "2/3", 0], ["Os", "1a", 0, 0, 0], ["Br", "6k", 0.3079, 0, 0.2195]]}}, "notes_on_the_results": {"notes": ["Through its 6 Br, Li shares edges with 3 Li and 3 Os. Through its 6 Br, Os shares edges with 6 Li.", "The strongest bonds, judged by their lengths, form layers, and the shortest contact between those is Br–Br at 3.83 Å.", "Another structure of this formula, one built by analogy with a form of K₂OsBr₆, in space group I4/mmm, lies 212 meV per atom above the crystal.", "In its magnetic order, a distortion strains the crystal by up to 0.5% and shifts atoms by up to 0.01 Å, which is averaged out in the structure that is given.", "Spin–orbit coupling changes the gap by at most a third, and on average narrows the direct gaps by under a third of the least one, so the bands are taken not to be inverted by it.", "By the formula's charges, its Os has four 5d electrons, and in an octahedron spin–orbit coupling usually leaves such an ion with no moment (J = 0). So the real crystal may well have no moments on Os, and no order of them. In our tests K₂OsBr₆ and Ba₂YIrO₆ kept their moments even with the coupling, though both are really non-magnetic (Warzanowski et al., doi:10.1103/PhysRevB.108.125120, 2023; and Hammerath et al., arXiv:1707.06027, 2017)."]}, "run_times": {"relaxation_and_ground_state": ["r²SCAN+rVV10 single point, 2 runs (spin-polarised): 5 s (9 atoms, 4×4×4 k-mesh) and 6 s (18 atoms, 48 k-points, light settings) on 16 vCPUs (AMD EPYC).", "r²SCAN+rVV10 single point, 13 runs (light settings): from 6 s (9 atoms, 96 k-points) to 72 s (18 atoms, 48 k-points, spin-polarised) on 4 vCPUs, summing to 5.1 min.", "r²SCAN+rVV10 single point (18 atoms, 48 k-points, spin-polarised, light settings): 3 s on one H100 GPU.", "r²SCAN+rVV10 relaxation, 6 runs (spin-polarised): from 3 s (9 atoms, 8×8×8 k-mesh, 2 steps) to 5 s (18 atoms, 45 k-points, 7 steps) on one H100 GPU, summing to 25 s.", "r²SCAN+rVV10 relaxation (18 atoms, 96 k-points, spin-polarised, 2 steps): 11 s on 16 vCPUs (AMD EPYC).", "r²SCAN+rVV10 relaxation (18 atoms, 45 k-points, spin-polarised, 8 steps): 74 s on 4 vCPUs (AMD EPYC 9R45).", "r²SCAN+rVV10 single point (18 atoms, 48 k-points, spin-polarised, light settings): 13 s on 16 vCPUs (AMD EPYC).", "r²SCAN+rVV10 single point, 2 runs (spin-polarised, light settings): 14 s (18 atoms, 48 k-points) and 53 s (9 atoms, 96 k-points) on 4 vCPUs.", "r²SCAN+rVV10 single point with band energies, 2 runs (18 atoms, 96 k-points, spin-polarised): 18 s (bands at 78 k-points) and 23 s (bands at 31 k-points) on 16 vCPUs (AMD EPYC).", "r²SCAN+rVV10 single point with band energies (18 atoms, 30 k-points, bands at 11 k-points, spin-polarised): 13 s on 16 vCPUs (AMD EPYC).", "r²SCAN+rVV10+SOC single point with band energies (18 atoms, 30 k-points, bands at 11 k-points): 98 s on 16 vCPUs (AMD EPYC).", "r²SCAN+rVV10+SOC single point with band energies (18 atoms, 30 k-points, with a search for the band edges over many further k-points): 38 s on one H100 GPU.", "Together these used 80 vCPU-minutes and 66 s of an H100."]}}